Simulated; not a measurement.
{"formula": "SrNi4Si4", "space_group": "P4_2/nmc", "property": "plasma frequency and Fermi velocity", "method": {"name": "r²SCAN", "program": "The DFT code and BoltzTraP2 26.3.1", "known_error": "In our tests on 28 metals, its plasma frequencies missed the measured ones by 13% in the median and were mostly too high, most of all in the magnets Fe and FeSn, at 1.7 and 2.6 times the measured."}, "notes": ["BoltzTraP2 interpolated the bands from 90 irreducible k-points. The sums over the Fermi surface are at 300 K, without spin–orbit coupling. The plasma frequency is Drude's, unscreened. All electrons are taken to have one mean free path λ, which isn't calculated. Correlations that make electrons heavier are left out."], "values": {"plasma_frequency_eV": 3.52, "rms_fermi_velocity_1e5_m_per_s": 4.34, "resistivity_times_mean_free_path_1e-16_ohm_m2": 18.5, "lowest_plasma_frequency_eV": 3.06, "highest_plasma_frequency_eV": 3.73, "resistivity_times_mean_free_path_along_best_axis_1e-16_ohm_m2": 16.5, "resistivity_times_mean_free_path_along_worst_axis_1e-16_ohm_m2": 24.5}, "structure": {"origin_choice": 2, "cell": {"a": 5.666, "c": 7.895}, "sites": [["Sr", "2a", 0.75, 0.25, 0.75], ["Ni", "8g", 0.25, 0.021, 0.6304], ["Si", "8g", 0.25, 0.0434, 0.9228]], "relaxed_in": "r²SCAN", "starting_structure": "a calculated one from the Alexandria database"}, "ground_state": {"method": "r²SCAN", "program": "dft", "energy_above_hull_meV_per_atom": 66, "magnetic_order": "none"}, "notes_on_the_results": {"notes": ["The plasma frequency is 3.73 eV in the ab plane and 3.06 along c, with a root mean square of 3.52. On their own k-mesh, these sums have 0.35 states per eV and atom at the Fermi level.", "The resistivity times λ is 16.5 × 10⁻¹⁶ Ω m² in the ab plane and 24.5 along c, with a harmonic mean of 18.5."]}, "run_times": {"this_property": ["r²SCAN single point with band energies, 3 runs (18 atoms, 245 k-points): from 10 s (bands at 40 k-points) to 43 s (bands at 320 k-points) on 16 vCPUs (AMD EPYC), summing to 66 s.", "BoltzTraP2, band interpolation and Boltzmann transport, 2 runs (18 atoms, 8 bands): 3 s (40 irreducible k-points) and 4 s (90 irreducible k-points) on 4 vCPUs (Intel Xeon).", "Together these used 18 vCPU-minutes."]}}